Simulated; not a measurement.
{"formula": "BaSrNiGa", "space_group": "R3m", "property": "orbital make-up of the electronic states", "method": {"name": "r²SCAN+rVV10, with Löwdin's projections of the states", "program": "our DFT code", "known_error": "In our tests on 61 crystals, our DFT code and VASP agreed within 0.05 eV on a centre and 1 point on a share nine times in ten, but another choice of orbitals often changes a share by 10 to 60% of itself, and typically moves a centre by 0.1 eV, or by 0.3 for an early metal's d and 0.7 for a metal's p."}, "notes": ["Our DFT code projects the states on free atoms' orbitals, made orthogonal by Löwdin's method, and our own script averages over energy, so counts and shares are approximate.", "A shell's centre is the mean energy of the middle 80% of its filled states, over all its element's atoms, and its marks are the means around their 10% and 90% points. Its count includes its share of the bonds, so a formally empty shell has one too.", "Energies are from the Fermi level, and states are counted down to −12 eV, or −17 for Ba 5p, Ga 4s and Ga 4p. A shell may have gaps between its marks, so its centre is a mean and needn't be a level. Weight in a distant band can pull a mark far out, and the centre too.", "Densities of states are of both spins, and are converged to about 5%, except beside narrow peaks and in dips. Those at the Fermi level are averaged over about 0.1 eV, so beside a steep edge they take in its tail.", "The rest of the states lies in shells that aren't named, such as most elements' outer s, or in no orbital, as between the atoms. Most metals' empty p shells aren't projected on, so their neighbours' counts and shares take in part of that weight.", "The empty d shells of Ba and Sr are projected on for the shares, and not for the counts.", "The d shells of Ba and Sr are wide enough to take in part of the neighbours' states, so their weight at the Fermi level can be too high.", "These states are calculated without spin–orbit coupling, which would split Ba 5p."], "structure": {"cell": {"a": 4.269, "c": 25.416}, "sites": [["Ba", "3a", 0, 0, 0], ["Sr", "3a", 0, 0, 0.1679], ["Ni", "3a", 0, 0, 0.4198], ["Ga", "3a", 0, 0, 0.7541]], "relaxed_in": "r²SCAN+rVV10", "starting_structure": "a calculated one from the Alexandria database"}, "values": {"filled_shells": {"Ba 5p": {"electrons_per_atom": 6.0, "centre_eV": -14.05, "lower_mark_eV": -14.4, "upper_mark_eV": -13.9}, "Ni 3d": {"electrons_per_atom": 9.0, "centre_eV": -1.59, "lower_mark_eV": -2.2, "upper_mark_eV": -0.9}, "Ga 4s": {"electrons_per_atom": 1.6, "centre_eV": -6.22, "lower_mark_eV": -7.2, "upper_mark_eV": -2.4}, "Ga 4p": {"electrons_per_atom": 2.9, "centre_eV": -1.93, "lower_mark_eV": -4.0, "upper_mark_eV": -0.2}}, "states_at_the_fermi_level_per_eV_per_atom": 1.17, "mean_states_per_eV_per_atom_in_ranges_from_the_fermi_level": {"−1.5 to 0 eV": 1.11, "−0.3 to 0 eV": 1.02, "0 to 0.3 eV": 0.88, "0 to 1.5 eV": 1.01}, "shares_at_the_fermi_level_percent": {"Ga 4p": 26, "Ba 5d": 24, "Sr 4d": 18, "Ni 3d": 18, "Ga 4s": 1, "the rest": 13}, "states_at_the_fermi_level_per_eV_per_atom_of_its_element": {"Ba 5d": 1.14, "Sr 4d": 0.84, "Ni 3d": 0.82, "Ga 4s": 0.065, "Ga 4p": 1.21}}, "ground_state": {"method": "r²SCAN+rVV10", "program": "our DFT code", "energy_above_hull_meV_per_atom": 61, "magnetic_order": "none"}, "notes_on_the_results": {"notes": ["Within 1.5 eV of the Fermi level the density of states, per eV and atom and averaged over about 0.1 eV, is highest (4.27) at the lower end of that range. Within 1.5 eV of the Fermi level it is lowest (0.36) at −0.90 eV."]}, "run_times": {"this_property": ["Our DFT code, r²SCAN+rVV10 single point with density of states, 4 runs (4 atoms, 18×18×18 k-mesh for the density of states, spin-polarised): from 92 s (10×10×10 k-mesh) to 3.7 min (15×15×15 k-mesh) on 16 vCPUs (AMD EPYC), summing to 10 min.", "Of these, the runs added for the analysis of the shells (methods run: r²SCAN+rVV10) used 85 vCPU-minutes.", "Of these, the runs added for the analysis of the Fermi level (methods run: r²SCAN+rVV10) used 83 vCPU-minutes.", "A calculation may also rest on runs that weren't added for it."]}}